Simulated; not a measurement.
{"what": "Modifying a surface, as before an etch: added H, on a rearranged form of bare β-Ga₂O₃(010)", "coverage": "20 H atoms in the cell, which is 14.6 per nm², or 10 for each (1×1) cell of the unreconstructed face", "series": "The coverage changes, through 4, 10, 14, 20 and 28 in the cell.", "method": "Plane-wave PAW DFT in our DFT code, with a smooth cutoff centred on 570 eV, a Γ-centred 2×2 mesh, a dipole correction, and Gaussian smearing of 0.02 eV, extrapolated to zero. Slabs and gases were relaxed in r²SCAN+rVV10. RPBE, rev-vdW-DF2 and HSE06 are single points on the r²SCAN+rVV10 structures and lattice, and of those only rev-vdW-DF2 has dispersion. The cell keeps the untreated lattice, so a modified layer can be strained. Energies have no zero-point, thermal or spin–orbit terms, and none is a barrier. Each slab's energy had a search for lower electronic states, spin-polarised ones included (a lighter one in HSE06). Each gas is the lowest of a few shapes, in each functional's own lowest spin, which needn't be the measured ground state.", "starting_surface": "Ga₄₈O₇₂, over 137.4 Å². The slab was cut from the bulk crystal, with 6 planes, of which the lowest 2 are held. Its back is bare and relaxed. All that, and any count in its name, describes the surface as it was first made. A further search with nothing added, on learned potentials and then in DFT, found a rearranged form, which is the start here. Its energy against the first, in eV a cell, is -1.19 in r²SCAN+rVV10, -2.11 in RPBE and -1.30 in rev-vdW-DF2. Back bonds broken: 10 Ga–O. New ones: 14 Ga–O. Atoms other than H, N, O, S and halogens that lie over 1.2 Å from the first places that they best match: 4 Ga (up to 4.7 Å). Its top, from which heights count, lies 1.4 Å above the first form's. A real surface needn't have this form.", "search": "Basin hopping with short anneals, on the learned potentials PET-MAD-XS and PET-MAD-S (1.6), which have no spin, tried 17,072 structures, with the added atoms on the surface, in its bonds and beneath it. From the lowest, 200 more were tried on another learned potential. The lowest from a search that began on the surface as it was first made was a start and a candidate too. The lowest structures at a neighbouring coverage (after a further search) were also tried here, first on a learned potential. The surface's own atoms could move, but none was added or lost. A structure didn't count if a molecule had come off (but for a hydride that hydrogen bonds hold), if two like added atoms had bonded, if one lay among the held atoms, or if it stood over 6 Å above the starting top. DFT calculated 21 of them and relaxed 5, with PET-MAD-S choosing the optimiser's steps. The lowest in this cell needn't be the real surface's form, nor one that it can reach.", "known_errors": "This surface's values haven't been checked against measurements. On elemental metals, r²SCAN+rVV10 overbound 14 measured adatoms by a mean 12% of their bonds (0.41 eV), and RPBE erred by 5%. Against nine measured enthalpies of reactions among main-group gases, the bare electronic energies were off by a mean 2% (0.16 eV) in r²SCAN+rVV10, 8% in RPBE, 5% in rev-vdW-DF2 and 2% in HSE06. Against four of tungsten's fluorides, which also lack spin–orbit coupling, r²SCAN+rVV10 overbound by a mean 7% (0.9 eV). Removal energies haven't been checked against measurements, and aren't etch rates. They can jump by several eV between coverages, with how well the hole heals. Of about 1,600 whose remaining atoms another calculation also reached, a fifth were over 10% lower with the rest in its lowest known form. RPBE's removal energies can be far below the others'. In one test each on Si, TiN and HfO₂, relaxing the slabs in RPBE at its own volume raised them by 1, 5 and 19% (up to 0.65 eV), which closed under a fifth of that difference. A second search, twice as hard and from another seed, ended over 0.05 eV a cell above or below the first in 3 of 78 plain overlayers, and in 33 of 76 rebuilt layers. Those 33 differed by a median 3% of the mean reaction energy (0.04 eV), and four by over 10%. On the same structures and one k-point, VASP differed from our DFT code by a mean 0.7% in both 173 reaction energies (0.01 eV) and 100 removal energies (0.03 eV). Lower structures can still have been missed. A rebuilt layer's shift of levels depends on the structure that its search ended in, which all the methods share. In 76 such layers a second search moved it by a mean 22% (0.24 eV) in r²SCAN+rVV10, and by up to 2 eV, with a change of sign. It moved 78 plain overlayers' shifts by a mean 4%, and seven of those by 0.05 to 0.5 eV.", "lowest_structure_in_r²SCAN+rVV10": "Back bonds broken in the cell: 17. Added atoms that lie beneath a neighbour, other than H on N, O or a halogen: 0. Atoms other than H, N, O, S and halogens that lie over 1.2 Å from the starting places that they best match: 4 Ga (up to 5.1 Å). New bonds among the surface's own atoms: 9 Ga–O. These changes count from the rearranged start. Of the back bonds of the surface as it was first made it breaks fewer (4), so some may only undo that rearrangement. Formed, and still on the surface: 2 H₂O.", "reaction_energies_eV (negative is downhill)": [{"reaction": "1/2 H₂(g) → H(surface)", "mean_from_the_starting_surface": {"r²SCAN+rVV10": -0.42, "RPBE": -0.2, "rev-vdW-DF2": -0.35, "HSE06": -0.39}, "methods_on_its_sign": "they agree", "mean_from_14_to_20_in_the_cell": {"r²SCAN+rVV10": -0.04, "RPBE": 0.03, "rev-vdW-DF2": -0.02, "HSE06": -0.06}}, {"reaction": "H(g) → H(surface)", "mean_from_the_starting_surface": {"r²SCAN+rVV10": -2.76, "RPBE": -2.49, "rev-vdW-DF2": -2.78, "HSE06": -2.65}, "methods_on_its_sign": "they agree"}], "taking_off_an_atom": {"about": "The energy to take one atom of the surface into the gas, alone or with ligands from within 5 Å. PET-MAD-S ranked up to 12 unlike atoms that have enough within that reach, mostly with only their own and the nearest others, and DFT relaxed what the easiest of those left behind. That had no further search, so each value is an upper bound on its reaction's energy in this cell. A lone atom was taken from a modified site. Bonds and moves are net changes, since a like atom can drop into the hole. Only these products were tried.", "from_this_surface": [{"leaves_as": "H₂O(g)", "its_unpaired_electrons_in_r²SCAN+rVV10": 0, "energy_eV": {"r²SCAN+rVV10": 0.64, "RPBE": 0.16, "rev-vdW-DF2": 0.56, "HSE06": 0.42}, "methods_on_the_sign": "they agree", "its_ligands": "It had 2 of its 2 ligands already.", "atoms_tried": 11, "largest_move_of_the_rest_Å": 0.86}]}, "the_modified_layer": {"about": "All in r²SCAN+rVV10, as means over each group. For the surface's own atoms, two numbers are the values before and after the modification. Bonds are judged by distance. A back bond joins two of the starting surface's atoms, other than H and terminal groups, and counts as broken once it's 25% longer or another atom has gone into it. ICOHP (more negative for a stronger covalent bond, and not a bond energy) and the bond order ICOBI come from our DFT code's own, still provisional projection, and compare only between bonds of the same elements. Bader's charges are left out where their basins are in doubt. Löwdin's depend on the projection, and show only trends.", "added_atoms": [{"atoms": "10 H, bonded to 1 O", "height_over_those_Å": 0.5, "Bader_charge_e": 0.61, "Löwdin_charge_e": 0.41, "H–O": {"length_Å": 0.972, "ICOHP_eV": -9.29, "ICOBI": 0.78}}, {"atoms": "10 H, bonded to 1 Ga", "height_over_those_Å": 1.37, "Bader_charge_e": -0.38, "Löwdin_charge_e": -0.12, "H–Ga": {"length_Å": 1.541, "range_Å": [1.52, 1.57], "ICOHP_eV": -6.15, "ICOBI": 0.84}}], "lowest_and_highest_added_atom_over_the_starting_top_Å": [-1.54, 1.54], "mean_distance_to_the_nearest_like_added_atom_Å": {"H": 2.15}, "the_surface's_atoms": [{"atoms": "10 Ga, bonded to 1 H of the added atoms", "rise_Å": -0.16, "Bader_charge_e": [1.93, 1.7], "change_of_Löwdin_charge_e": -0.28, "back_bonds_an_atom": {"before": 4.4, "kept": 2.8, "broken": 1.6, "new": {"O": 0.4}}, "kept_back_bonds": {"to": "O", "length_Å": [1.938, 1.905], "ICOHP_eV": [-5.02, -5.19], "ICOBI": [0.542, 0.551]}}, {"atoms": "6 O, bonded to 1 H of the added atoms", "rise_Å": -0.26, "Bader_charge_e": [-1.29, -1.28], "change_of_Löwdin_charge_e": 0.06, "back_bonds_an_atom": {"before": 2.8, "kept": 1.2, "broken": 1.7, "new": {"Ga": 0.8}}, "kept_back_bonds": {"to": "Ga", "length_Å": [1.887, 1.932], "ICOHP_eV": [-5.69, -5.02], "ICOBI": [0.615, 0.516]}}, {"atoms": "2 O, bonded to 2 H of the added atoms", "rise_Å": 0.79, "Bader_charge_e": [-1.21, -1.22], "change_of_Löwdin_charge_e": 0.05, "back_bonds_an_atom": {"before": 2.0, "kept": 0.0, "broken": 2.0}}], "broken_back_bonds_in_the_cell": 17, "held_by_hydrogen_bonds_alone": {"H₂O": 2}}, "levels_eV": {"about": "The edges are the highest filled and lowest empty levels on the mesh, from the vacuum over the top face. The whole slab's are often states of its untreated back, so the upper half's take only levels with a third or more of their weight above about the starting slab's middle, and can jump by 1 eV or more as a level crosses that share. They are a thin slab's, which may be surface states, and aren't the bulk's ionisation energy or electron affinity.", "edges": {"r²SCAN+rVV10": {"before": {"whole_slab": [-7.34, -5.38], "upper_half": [-7.34, -4.66]}, "after": {"whole_slab": [-5.58, -3.34], "upper_half": [-6.56, -1.9]}}, "HSE06": {"before": {"whole_slab": [-8.12, -5.04], "upper_half": [-8.12, -4.31]}, "after": {"whole_slab": [-6.38, -2.96], "upper_half": [-7.27, -1.52]}}}, "rise_of_the_vacuum_level_over_the_held_atoms'_potential": {"r²SCAN+rVV10": -1.91, "RPBE": -1.78, "rev-vdW-DF2": -1.9, "HSE06": -1.94}}, "other_structures": {"others_that_r²SCAN+rVV10_relaxed_to_within_0.01_to_0.2_eV_a_cell": 1, "some_with_other_sites_or_bonds (which needn't be the next lowest)": [{"r²SCAN+rVV10_energy_above_this_one_eV_a_cell": 2.72, "added_atoms": "11 H bonded to 1 O; 9 H bonded to 1 Ga. Broken bonds of the surface's own: 17. New ones: 11."}]}, "structure": {"about": "Relaxed in r²SCAN+rVV10, in Cartesian Å, and without its 64 deepest atoms.", "cell": [[11.595, 0.0, 0.0], [-2.913, 11.854, 0.0], [0.0, 0.0, 27.0]], "added": ["H 1.13 10.58 12.70", "H 1.95 8.50 12.06", "H 3.44 7.98 11.92", "H 0.59 9.94 11.41", "H 4.35 0.27 11.15", "H 10.16 0.14 11.13", "H 4.38 11.69 11.12", "H -1.49 11.75 11.12", "H 5.21 7.83 11.10", "H 3.69 4.02 11.05", "H 8.98 4.38 10.94", "H -0.38 7.47 10.93", "H 2.56 6.39 10.50", "H 5.43 5.55 10.44", "H 0.54 1.98 10.43", "H 8.12 9.87 10.43", "H 6.35 1.98 10.43", "H 2.71 9.22 10.28", "H -0.02 5.67 9.62", "H 8.70 6.19 9.62"], "others": ["O 0.81 9.74 12.35", "O 2.56 7.93 11.54", "Ga 4.24 1.00 9.81", "Ga 4.46 10.90 9.80", "Ga 10.06 0.91 9.80", "Ga -1.41 10.97 9.80", "O 5.97 5.88 9.71", "O 2.71 5.92 9.66", "O 8.67 9.81 9.64", "O 0.00 2.05 9.64", "O 0.09 9.90 9.62", "O 5.83 2.06 9.62", "Ga 3.09 3.93 9.60", "Ga 5.64 7.92 9.59", "O 2.90 9.86 9.56", "O 8.58 1.98 9.56", "O 2.74 2.04 9.56", "O 5.94 9.83 9.56", "Ga -0.21 8.04 9.53", "Ga 8.86 3.82 9.53", "Ga 0.04 4.89 8.29", "Ga 8.65 6.96 8.29", "O 1.26 8.01 8.24", "Ga 1.49 10.03 8.21", "O 7.43 3.87 8.20", "O 4.33 0.07 8.20", "O 7.07 7.96 8.19", "Ga 2.83 7.03 8.19", "Ga 5.84 4.82 8.19", "O 1.61 3.88 8.18", "Ga 7.28 9.97 8.18", "Ga 1.39 1.90 8.18", "O 4.35 11.80 8.18", "O 10.14 0.03 8.17", "Ga 7.21 1.84 8.17", "O -1.46 11.83 8.17", "O 4.46 7.82 8.12", "O 4.22 4.02 8.11", "O 10.03 3.99 8.09", "O -1.35 7.89 8.08", "O 0.06 5.90 6.71", "O 8.62 5.97 6.71", "O 5.95 1.99 6.70", "O 2.72 9.88 6.70", "O 8.52 9.88 6.70", "O 0.15 1.98 6.70", "O 5.87 5.88 6.69", "O 2.80 5.98 6.69", "O 0.10 9.80 6.65", "Ga 4.35 1.07 6.64", "Ga 10.15 1.06 6.64", "Ga -1.48 10.80 6.64", "Ga 4.32 10.78 6.64", "O 5.89 9.78 6.63", "O 8.58 2.07 6.63", "O 2.78 2.07 6.62"]}, "run_times": ["r²SCAN+rVV10 relaxation of the starting surface in our DFT code, with other functionals' single points, 2 runs (120 atoms): 892 to 924 s each on 16 vCPUs (AMD EPYC, Intel Xeon 6975P-C).", "r²SCAN+rVV10 relaxations of a gas in our DFT code, with other functionals' single points, 3 runs (1 to 3 atoms): 29 to 800 s each on 8 vCPUs (AMD EPYC).", "relaxations with the treatment undone, on the learned potential PET-MAD-S (1.6): 29 s on 16 vCPUs (AMD EPYC).", "HSE06 single points in our DFT code, from r²SCAN+rVV10's states, 2 runs (120 to 137 atoms): 1,865 to 2,570 s each on 32 vCPUs (Intel Xeon).", "basin hopping on the learned potentials PET-MAD-XS and PET-MAD-S (1.6), 5 runs (140 atoms): 3,790 to 9,863 s each on 16 vCPUs (AMD EPYC, Intel Xeon).", "random changes to structures, with no calculation: 8 s on 4 vCPUs (Intel Xeon).", "relaxations with a learned potential, and not DFT, 3 runs (140 atoms): 3 to 45 s each on one shared H100.", "r²SCAN+rVV10 relaxations of a coverage's candidates in our DFT code, with other functionals' single points (140 atoms): 6,299 s on 16 vCPUs (Intel Xeon Platinum 8488C).", "r²SCAN+rVV10 relaxations of the surfaces that products leave behind, in our DFT code, with other functionals' single points (137 atoms): 1,109 s on 16 vCPUs (Intel Xeon)."]}